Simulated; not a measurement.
{"film": "amorphous InGaZnO₄ (cooled at 270 K/ps)", "defect": "an oxygen vacancy", "method": "Plane-wave PAW DFT in VASP 6.6.1, with the potentials In_d, Ga_d_GW, Zn, O and H, at 450 eV, in a periodic amorphous cell of about 72 metal atoms, made self-consistent at the one k-point (¼, ¼, ¼). Each run begins with a rough one in PBEsol, which in a charged cell gives a BRMIX warning, as it starts from neutral atoms. Every run is a single point at a structure that r²SCAN relaxed in our DFT code, in a cell that a learned potential had quenched. A defect's structure is a minimum from a search about one site. It needn't be the lowest there, nor its charge the stable one. The cell has one defect for about 100 O, and a uniform background cancels any charge. Its O are matched to the perfect film's by the least movement, which also names any vacant site, and a distance from the defect is from the nearest of that site and its H. The O K edge is the absorption of X-rays by one O's 1s electron, in the dipole approximation, as the mean of three polarisations. The cell is made self-consistent, without spin, with a whole 1s electron or half of one taken from that O and from the cell, in the meta-GGA r²SCAN or LAK. With that density held, the empty levels are found at four special k-points. A line's energy is its level, plus the cost in total energy of the whole hole in the same functional, plus one constant for each method, which puts crystalline ZnO's highest peak at 537.6 eV, the median of seven published spectra, which span 1.1 eV. Lines are Gaussians, 1 eV wide at half height, and there are no vibrations or excitations of a second electron. Everything is for 528 to 548 eV. The edge is where the cross-section first reaches 0.25 Mb, the mean energy is weighted by it, and a peak is a maximum that stands out by 3% of the highest. An initial-state shift is the depth of r²SCAN's 1s level with no hole, less the mean in the perfect cell. For that, the levels of the half of the atoms that lie furthest from the defect are aligned with the perfect cell's. The O is the hydroxyl's, or at a vacancy the one within 4 Å whose level the vacancy changes most, up or down. It's compared with the O at the same site of the perfect film. A film's spectrum would be the mean over all its O. In, Ga and Zn count as bonded to O within 2.65, 2.35 and 2.5 Å, and to H within 2.45, 2.2 and 2.25, and H to O within 1.3.", "film's_making": "The film is modelled by 8 cubic, periodic and stoichiometric cells of 168 atoms, with no surface and no hydrogen of their own. A learned potential cooled each from a melt, at 270 K/ps from 1,900 to 700 K, at no pressure. r²SCAN relaxed the cells to zero pressure, though a cube keeps a shear stress of about 1 GPa, and aged them: it put a vacancy (neutral, and +2) or a proton at each O, or a hydride beside each metal atom, relaxed, undid that and relaxed again, and kept any form that was over 0.04 eV lower with no O–O or metal–metal bond. A wider search can still find lower ones. A sputtered or ALD film isn't made so, and its structure may differ.", "known_errors": "At three sites in r²SCAN with a whole hole, a 3×3×3 mesh in place of the four k-points changed the cross-section by 1% on average, and moved the edge and peaks by at most 0.1 eV, though a faint peak can come or go. No larger cell was tried, and no second code has repeated a spectrum.", "lab_check": "Six measured peaks of crystalline β-Ga₂O₃, In₂O₃ and Mg(OH)₂ were compared with our nearest ones. On the scale that we had fixed beforehand, from the highest peaks of ZnO and MgO, r²SCAN's with a whole hole were 1.0 eV off on average, or 30% of the peaks' spacing, which misses our bar of 15%. That matched different peaks of MgO, so after seeing the spectra we set the scale here on ZnO alone. On it the miss is 0.5 eV (15%) with a whole hole in either functional, which is no fresh test. Half a hole does as well on the oxides, but gives no separate first peak in the hydroxide. The heights weren't checked, and we found no measured spectrum of a film like these or of a defect.", "series": "O K edges: oxygen vacancies in amorphous InGaZnO₄ (cooled at 270 K/ps)", "cell": {"name": "cell 2, site 107", "atoms_with_no_defect": "In24 Ga24 Zn24 O96", "side_Å": 13.05, "film's_density_g/cm³": 5.75}, "charge": "0", "metals_about_the_vacant_site_in_the_perfect_film": "InGa2", "atoms_within_4_Å_of_the_defect_or_described_below,_by_their_numbers_in_this_cell,_xyz_in_Å": "the vacant site: 0.00 0.00 0.00; Ga 28: 1.33 0.88 -0.49; In 14: -0.60 1.33 1.36; Ga 44: 0.02 -2.14 0.12; O 89: -1.07 1.68 -0.92; O 133: 0.71 -1.40 1.66; O 114: -0.30 -1.83 -1.61; O 81: 1.63 0.08 -2.26; O 93: 2.90 0.24 0.35; Ga 35: -2.34 0.70 -1.75; O 84: 1.54 2.54 -1.32; Zn 61: 1.60 -1.88 -2.17; O 105: 1.83 -2.73 -0.39; O 99: -0.58 0.19 3.27; O 118: -3.06 -0.89 -1.18; O 112: -1.30 -2.97 1.11; In 7: 2.80 -1.70 1.29; Zn 51: 0.25 0.37 -3.68; Zn 60: -2.02 -1.83 -2.55; O 77: -1.62 0.13 -3.41; O 125: -0.18 3.45 1.60; In 9: -0.66 -2.15 3.10; O 158: -2.73 2.38 1.42; In 13: -0.37 3.50 -1.72", "about_this_form": ["In r²SCAN this form's highest filled level lies 0.3 to 0.7 eV under the conduction edge. ", "The perfect film here is a lower form of the cell, to which the search for this defect led."], "O": "atom 84", "is": "the most changed O within 4 Å", "neighbours_(and_how_many_O_each_metal_has)": "Ga at 1.87 Å (3 O), Zn at 2.04 Å (4 O), In at 2.18 Å (5 O), In at 2.29 Å (6 O)", "from_the_defect_Å": 3.25, "in_the_perfect_film": "Ga at 1.83 Å (4 O), Zn at 2.07 Å (4 O), In at 2.19 Å (5 O), In at 2.40 Å (6 O)", "moved_from_there_Å": 0.16, "initial-state_shift_in_r²SCAN_eV": -0.29, "of_which_the_change_from_the_perfect_film_eV": -0.4, "absorption_in_the_perfect_film": {"cross-section_in_Mb_at_every_0.5_eV_from_528_eV": {"r²SCAN, whole hole": "0.00 0.00 0.00 0.00 0.00 0.01 0.03 0.09 0.23 0.45 0.75 1.02 1.09 0.95 0.71 0.67 0.70 0.71 0.78 0.86 0.90 0.81 0.74 0.69 0.55 0.45 0.43 0.42 0.43 0.41 0.36 0.34 0.36 0.37 0.33 0.30 0.29 0.31 0.35 0.37 0.38", "r²SCAN, half a hole": "0.00 0.00 0.00 0.00 0.00 0.02 0.07 0.15 0.25 0.39 0.61 0.87 1.08 1.00 0.84 0.81 0.78 0.81 0.91 0.99 0.99 0.96 1.00 0.93 0.75 0.64 0.58 0.56 0.54 0.50 0.46 0.46 0.47 0.42 0.37 0.34 0.35 0.38 0.40 0.42 0.41", "LAK, whole hole": "0.00 0.00 0.00 0.00 0.00 0.01 0.04 0.11 0.26 0.47 0.76 1.02 1.06 0.89 0.69 0.68 0.72 0.71 0.75 0.81 0.85 0.76 0.70 0.64 0.51 0.43 0.41 0.41 0.44 0.41 0.36 0.34 0.36 0.36 0.32 0.29 0.28 0.31 0.34 0.37 0.38"}, "peaks_in_eV_(and_Mb)": {"r²SCAN, whole hole": "533.9 (1.09), 537.9 (0.90), 544.3 (0.37)", "r²SCAN, half a hole": "534.1 (1.09), 537.7 (1.01), 539.1 (1.00)", "LAK, whole hole": "533.8 (1.07), 537.9 (0.85)"}, "edge_eV": {"r²SCAN, whole hole": 532.05, "r²SCAN, half a hole": 532.0, "LAK, whole hole": 531.98}, "mean_energy_eV": {"r²SCAN, whole hole": 538.49, "r²SCAN, half a hole": 538.78, "LAK, whole hole": 538.45}}, "absorption_with_the_defect": {"cross-section_in_Mb_at_every_0.5_eV_from_528_eV": {"r²SCAN, whole hole": "0.00 0.00 0.00 0.00 0.01 0.04 0.11 0.25 0.41 0.48 0.55 0.62 0.64 0.60 0.64 0.73 0.73 0.74 0.82 0.90 0.90 0.88 0.91 0.81 0.67 0.63 0.56 0.46 0.40 0.39 0.40 0.40 0.37 0.33 0.31 0.31 0.33 0.35 0.36 0.36 0.35", "r²SCAN, half a hole": "0.00 0.00 0.00 0.01 0.04 0.09 0.19 0.34 0.41 0.49 0.57 0.64 0.62 0.61 0.68 0.71 0.74 0.85 0.95 0.96 0.91 0.95 1.06 1.03 0.96 0.88 0.73 0.57 0.51 0.52 0.54 0.51 0.44 0.40 0.38 0.38 0.40 0.41 0.42 0.40 0.40", "LAK, whole hole": "0.00 0.00 0.00 0.00 0.01 0.05 0.12 0.28 0.39 0.44 0.52 0.61 0.64 0.61 0.67 0.73 0.71 0.73 0.79 0.85 0.84 0.83 0.86 0.75 0.62 0.59 0.54 0.46 0.40 0.39 0.40 0.39 0.36 0.32 0.30 0.30 0.32 0.34 0.36 0.35 0.35"}, "peaks_in_eV_(and_Mb)": {"r²SCAN, whole hole": "533.9 (0.65), 537.7 (0.91), 539.0 (0.91)", "r²SCAN, half a hole": "533.6 (0.64), 537.3 (0.97), 539.1 (1.06)", "LAK, whole hole": "533.8 (0.64), 537.7 (0.85), 538.9 (0.86)"}, "edge_eV": {"r²SCAN, whole hole": 531.49, "r²SCAN, half a hole": 531.18, "LAK, whole hole": 531.41}, "mean_energy_eV": {"r²SCAN, whole hole": 538.74, "r²SCAN, half a hole": 538.94, "LAK, whole hole": 538.71}}, "change_from_the_perfect_film_eV": {"edge": {"r²SCAN, whole hole": -0.55, "r²SCAN, half a hole": -0.81, "LAK, whole hole": -0.57}, "mean energy": {"r²SCAN, whole hole": 0.26, "r²SCAN, half a hole": 0.16, "LAK, whole hole": 0.27}}, "run_times": ["r²SCAN ground state, with core levels and field gradients, in VASP, 2 runs (167 to 168 atoms): 632 to 724 s each on 16 vCPUs (AMD EPYC).", "r²SCAN single point with a core hole, and its absorption at that density, in VASP, 2 runs (167 to 168 atoms): 2,307 to 2,797 s each on 16 vCPUs (AMD EPYC).", "r²SCAN single point with half a core hole, and its absorption at that density, in VASP, 2 runs (167 to 168 atoms): 2,124 to 2,517 s each on 16 vCPUs (AMD EPYC, Intel Xeon).", "LAK single point with a core hole, and its absorption at that density, in VASP, 2 runs (167 to 168 atoms): 2,340 to 2,353 s each on 16 vCPUs (AMD EPYC).", "LAK ground state, with core levels and field gradients, in VASP, 2 runs (167 to 168 atoms): 943 to 987 s each on 16 vCPUs (AMD EPYC, Intel Xeon)."]}